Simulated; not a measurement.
{"formula": "Ag2CuAuF6", "space_group": "P-1", "property": "infrared spectrum", "method": {"name": "r²SCAN, from the harmonic vibrations at Γ and the Born charges, with those charges from Berry phases, and with the electronic permittivity in HSE06", "program": "dft", "known_error": "In our tests of r²SCAN on 200 measured infrared and Raman lines of 41 crystals, half of the frequencies were within 1.6% and nine in ten within 7%, soft ones worst, but no intensity was compared with a measurement; none of those tests was on a magnet."}, "notes": ["In our tests HSE06's electronic permittivity was 5% below the measured one in MnO, and 7 to 25% below PBEsol+U's in four oxides.", "By symmetry, the optical modes are 12Ag, seen in Raman spectra alone; and 15Au, seen in infrared spectra alone.", "Only a few kinds of bond are examined in naming a mode's motion, so it may also stretch others.", "The lines are at their harmonic, transverse frequencies. Stability away from Γ wasn't calculated. Intensities are areas, averaged over directions and for a mole of the formula as it's written. A relative one has the largest as 100, and is null where symmetry forbids the line. Only the main shares of the kinetic energy are given.", "The values leave out spin–orbit coupling.", "The remaining notes are on the crystal's structure and ground state.", "r²SCAN can choose the wrong magnetic order, or give one to a crystal that really has none."], "caution": "Some of these results are doubtful; see the notes after them.", "values": {"infrared_active_lines": 15, "strongest_line_cm-1": 480, "its_intensity_km_per_mol": 461, "total_intensity_km_per_mol": 1928, "highest_polar_longitudinal_frequency_cm-1": 550, "lines": [{"frequency_cm-1": 45, "symmetry": "Ag", "relative_intensity": null, "raman_active": true, "kinetic_energy": "Ag 86%"}, {"frequency_cm-1": 64, "symmetry": "Au", "relative_intensity": 7, "raman_active": false, "kinetic_energy": "Ag 61%, Au 26%"}, {"frequency_cm-1": 69, "symmetry": "Ag", "relative_intensity": null, "raman_active": true, "kinetic_energy": "Ag 85%, F 15%"}, {"frequency_cm-1": 86, "symmetry": "Au", "relative_intensity": 6, "raman_active": false, "kinetic_energy": "Ag 49%, F 22%, Au 19%"}, {"frequency_cm-1": 88, "symmetry": "Au", "relative_intensity": 0, "raman_active": false, "kinetic_energy": "Au 61%"}, {"frequency_cm-1": 93, "symmetry": "Ag", "relative_intensity": null, "raman_active": true, "kinetic_energy": "Ag 68%, F 32%"}, {"frequency_cm-1": 114, "symmetry": "Au", "relative_intensity": 10, "raman_active": false, "kinetic_energy": "F 35%, Ag 30%, Au 19%"}, {"frequency_cm-1": 118, "symmetry": "Ag", "relative_intensity": null, "raman_active": true, "kinetic_energy": "F 96%"}, {"frequency_cm-1": 125, "symmetry": "Au", "relative_intensity": 4, "raman_active": false, "kinetic_energy": "F 45%, Au 27%"}, {"frequency_cm-1": 144, "symmetry": "Ag", "relative_intensity": null, "raman_active": true, "kinetic_energy": "F 66%, Ag 34%"}, {"frequency_cm-1": 153, "symmetry": "Au", "relative_intensity": 3, "raman_active": false, "kinetic_energy": "F 61%, Cu 27%"}, {"frequency_cm-1": 162, "symmetry": "Ag", "relative_intensity": null, "raman_active": true, "kinetic_energy": "F 93%"}, {"frequency_cm-1": 166, "symmetry": "Au", "relative_intensity": 14, "raman_active": false, "kinetic_energy": "F 75%, Cu 15%"}, {"frequency_cm-1": 181, "symmetry": "Ag", "relative_intensity": null, "raman_active": true, "kinetic_energy": "F 91%"}, {"frequency_cm-1": 185, "symmetry": "Au", "relative_intensity": 27, "raman_active": false, "kinetic_energy": "Cu 49%, F 49%"}, {"frequency_cm-1": 213, "symmetry": "Au", "relative_intensity": 3, "raman_active": false, "kinetic_energy": "F 66%, Cu 30%"}, {"frequency_cm-1": 221, "symmetry": "Ag", "relative_intensity": null, "raman_active": true, "kinetic_energy": "F 99%"}, {"frequency_cm-1": 254, "symmetry": "Au", "relative_intensity": 12, "raman_active": false, "kinetic_energy": "F 91%"}, {"frequency_cm-1": 260, "symmetry": "Ag", "relative_intensity": null, "raman_active": true, "kinetic_energy": "F 99%"}, {"frequency_cm-1": 284, "symmetry": "Au", "relative_intensity": 40, "raman_active": false, "kinetic_energy": "F 89%"}, {"frequency_cm-1": 291, "symmetry": "Ag", "relative_intensity": null, "raman_active": true, "kinetic_energy": "F 95%"}, {"frequency_cm-1": 303, "symmetry": "Au", "relative_intensity": 22, "raman_active": false, "kinetic_energy": "F 47%, Cu 42%"}, {"frequency_cm-1": 394, "symmetry": "Ag", "relative_intensity": null, "raman_active": true, "kinetic_energy": "F 100%"}, {"frequency_cm-1": 407, "symmetry": "Au", "relative_intensity": 96, "raman_active": false, "kinetic_energy": "F 87%"}, {"frequency_cm-1": 465, "symmetry": "Ag", "relative_intensity": null, "raman_active": true, "kinetic_energy": "F 100%", "motion": "stretches Cu–F"}, {"frequency_cm-1": 480, "symmetry": "Au", "relative_intensity": 100, "raman_active": false, "kinetic_energy": "F 86%", "motion": "stretches Cu–F"}, {"frequency_cm-1": 490, "symmetry": "Au", "relative_intensity": 75, "raman_active": false, "kinetic_energy": "F 65%, Cu 34%", "motion": "stretches Cu–F"}]}, "structure": {"cell": {"a": 5.114, "b": 5.665, "c": 5.63, "alpha": 116.84, "beta": 89.62, "gamma": 108.71}, "sites": [["Ag", "2i", 0.3011, 0.4908, 0.7092], ["Cu", "1a", 0, 0, 0], ["Au", "1f", 0.5, 0, 0.5], ["F", "2i", 0.1156, 0.8016, 0.5841], ["F", "2i", 0.2548, 0.3573, 0.0796], ["F", "2i", 0.2859, 0.9154, 0.1352]], "relaxed_in": "r²SCAN", "starting_structure": "a calculated one from the Alexandria database"}, "ground_state": {"method": "r²SCAN", "program": "dft", "energy_above_hull_meV_per_atom": 68, "magnetic_order": "antiferromagnetic"}, "notes_on_the_results": {"notes": ["The second strongest line, at 407 cm⁻¹, is 96% as strong as the strongest, so a small error could make them change places.", "The Born charges, as means over directions and each element's atoms, are 1.36 for Ag, 2.16 for Cu, 2.06 for Au and −1.16 for F. A line's dipole needn't follow from the mean Born charges, since their principal values run from 1.12 to 1.65 for Ag, from 1.59 to 2.52 for Cu, from 0.71 to 2.90 for Au and from −2.03 to −0.54 for F.", "The remaining notes are on the crystal's structure and ground state.", "Without a U, the gap in r²SCAN of a compound with moments on an open d shell can be several times too narrow."]}, "run_times": {"this_property": ["r²SCAN finite-difference Γ-point phonons with their ground state (20 atoms, 90 k-points, spin-polarised): 18 min on 16 vCPUs (Intel Xeon).", "r²SCAN single point with Berry-phase polarisation, 31 runs (20 atoms, 210 k-points, spin-polarised): 43 s to 3.4 min each on 16 vCPUs, summing to 65 min.", "HSE06 single point (20 atoms, 36 k-points, spin-polarised): 62 s on 16 vCPUs (Intel Xeon).", "HSE06 DFPT permittivity and Born charges with their ground state (20 atoms, 36 k-points, further k-points of its own for the field's response, spin-polarised): 7.9 min on 32 vCPUs (AMD EPYC).", "Together these used 27 vCPU-hours."]}}